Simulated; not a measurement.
{"step": "CH2N* → CH2* + N*", "face": "NiAl(100)", "about": "Part of a network of reactions for the thermal atomic layer deposition of NiAl on itself. The slab was cut from the crystal at rev-vdW-DF2's lattice (a = 2.881 Å), and is 8.6 Å thick, with its lowest 57% of atoms held and Al outermost. In rev-vdW-DF2 its surface energy is 26% above that of the lowest face that was tried, (110), at chemical potentials midway between those of the film's equilibria with its two neighbouring solids. In rev-vdW-DF2's tests of this slab with Cl, CO and an adatom, a finer k-mesh than the energies' moved an energy of adsorption by up to 0.02 eV (1.4%), a wider cell (where the site was the same) by 0.007 eV (0.4%), and more held layers by 0.03 eV (1.9%), where the percentages are of those energies' mean size.", "method": "Plane-wave PAW DFT in our DFT code. rev-vdW-DF2 made the structures and vibrations, from starts that learned potentials proposed, and r²SCAN+rVV10, optB88-vdW and RPBE are single points on those structures. optB88-vdW is close kin to rev-vdW-DF2, so their agreement shows little, and RPBE has no dispersion, so it binds large fragments too weakly. A star marks what is adsorbed. Each fragment is alone in its cell on a clean face, where a film that grows is crowded and rough. Energies are electronic, with no zero-point energy unless they say so. The slab is Al48Ni36, with its lowest 48 atoms held, in a cell of 1.00 nm² by 25 Å, with a dipole correction. Its k-mesh is 2×2 shifted for structures and 3×3 shifted for energies, which are extrapolated from a Gaussian smearing of 0.2 eV. Each energy had a search for lower electronic states. rev-vdW-DF2's also tested for a magnet, and the other methods have spin only where it found one. Wavenumbers are with the slab held still, so by the reduced mass the stretch of a bond to one of its atoms is too low, by up to about half where that atom is much the lighter. Reactants and products are each at their lowest found, and apart, from runs that aren't among those timed here. Atoms count as bonded within 1.22 times the sum of their covalent radii plus 0.1 Å, and hollows of different stacking aren't told apart.", "search": "The learned potential PET-MAD began 18 scans and 40 guesses with the bonds half made, and refined the lowest, which it also tried at 24 other places. Another learned potential climbed from 32 copies of the lowest tops. DFT tried 2 of the lowest paths, and a lower one may exist. Moves between sites and conformers are taken to be faster than the step. One calculator jumped between all these structures, which is the likely cause of any warning on its trajectory's energy.", "known_errors": ["Against 15 barriers of small molecules on Ru, Rh, Ir and NiAl, derived from measurements (three are those of functionals that match molecular beams, one of them RPBE), the mean absolute error was 0.41 eV (46% of the mean size) in rev-vdW-DF2, 0.50 (55%) in r²SCAN+rVV10, 0.35 (39%) in optB88-vdW and 0.16 (18%) in RPBE. On average rev-vdW-DF2 put the 7 from the gas 0.56 eV (77%) too low, the 5 splittings on the surface 0.29 eV (31%) too low and the 3 recombinations 0.28 eV (22%) too high. In rev-vdW-DF2, 29 differences between them of over 0.2 eV (0.87 on average) were 58% off, and 86% had the right sign. So rev-vdW-DF2 missed our pass mark (0.2 eV and 25%, with differences under 50% off and 85% right in sign). RPBE met it. Trends between faces are barely tested. No measured case had a halogen, a precursor or a large ligand, or was on Mo or a silicide.", "A random 162 steps were searched again on PET-MAD alone, about three times as hard and from another seed. In rev-vdW-DF2 its top was over 0.1 eV lower (about 14% of a typical barrier) in 24, and that much higher in 11. Only 10 of the lower ones were converged saddles that lead to the products, and those were at most 0.5 eV lower.", "As a test of the program alone, VASP made r²SCAN+rVV10 single points on the same structures for 1099 steps of smaller fragments without spin. Its barriers differed from our DFT code's by a mean 0.004 eV (0.6% of their mean size), and by at most 0.03."], "outcome": "The top is a saddle that was converged on DFT's forces, with a negative curvature along its mode. DFT relaxations from its two sides gave the structures before and after it. Those could stop at 0.05 eV/Å, so either may be a shelf and no true minimum.", "top_above_the_reactants_eV": {"rev-vdW-DF2": 1.3, "r²SCAN+rVV10": 1.34, "optB88-vdW": 1.29, "RPBE": 1.39, "range": "0.10 eV, 8% of their mean size (0.05 eV without RPBE)"}, "reaction_energy_eV": {"rev-vdW-DF2": -1.05, "r²SCAN+rVV10": -1.2, "optB88-vdW": -1.1, "RPBE": -1.0, "range": "0.20 eV, 18% of their mean size (0.15 eV without RPBE)", "signs": "agree"}, "rates": {"about": "By transition-state theory, at kT/h over the highest in free energy of the top and the two sides, with no tunnelling, diffusion or count of equivalent paths. Where two fragments meet, a constant is per site, and is to be multiplied by both coverages. The adsorbate's atoms vibrate harmonically on a rigid slab, with imaginary modes and those under 50 cm⁻¹ raised to that, which understates the entropy of what is loosely bound.", "°C": [200, 300, 400], "forward": {"rev-vdW-DF2_zero_point_change_to_the_top_eV": -0.1, "rev-vdW-DF2_prefactor_over_the_top_at_300_°C_per_s": "1.3e+13", "log10_rate_constant_per_s": {"rev-vdW-DF2": [0.1, 2.5, 4.1], "r²SCAN+rVV10": [-0.2, 2.2, 3.9], "optB88-vdW": [0.3, 2.6, 4.3], "RPBE": [-0.8, 1.7, 3.4], "range": [1.1, 0.9, 0.9], "range_without_RPBE": [0.5, 0.4, 0.4]}}, "backward": {"rev-vdW-DF2_zero_point_change_to_the_top_eV": -0.03, "rev-vdW-DF2_prefactor_over_the_top_at_300_°C_per_s": "1.1e+13", "log10_rate_constant_per_s": {"rev-vdW-DF2": [-11.8, -7.4, -4.3], "r²SCAN+rVV10": [-13.7, -9.0, -5.7], "optB88-vdW": [-12.1, -7.7, -4.6], "RPBE": [-12.2, -7.7, -4.6], "range": [1.9, 1.6, 1.4], "range_without_RPBE": [1.9, 1.6, 1.4]}}}, "in_rev-vdW-DF2": {"apart": {"CH2N*": "C to 1 Al; N to 2 Al", "CH2*": "C to 2 Al", "N*": "N to 4 Al and 1 Ni"}, "along_the_path": {"before": {"eV_against_the_top_on_the_structures_mesh": -1.27, "parting_C1–N4_Å": 1.46, "bonded": "C to 1 Al; N to 2 Al"}, "top": {"eV_against_the_top_on_the_structures_mesh": 0.0, "parting_C1–N4_Å": 2.12, "bonded": "C to 2 Al; N to 3 Al and 1 Ni"}, "after": {"eV_against_the_top_on_the_structures_mesh": -1.4, "parting_C1–N4_Å": 2.9, "bonded": "C to 2 Al; N to 3 Al and 1 Ni"}}, "at_the_top": {"bonds_to_the_slab_Å": {"C1–Al(s)": [1.97, 2.48], "N4–Al(s)": [1.9, 1.94, 2.01], "N4–Ni(s)": [2.23]}, "own_bonds_Å": {"C1–H2": 1.1, "C1–H3": 1.11}, "bader_charge_e": -2.67, "bader_charges_e": {"C1": -0.78, "H2": 0.04, "H3": 0.0, "N4": -1.93}, "work_function_eV": {"clean": 4.22, "with_it": 4.12}, "d_band_centre_of_the_bonded_atoms_when_clean_eV": -1.98, "largest_move_of_a_slab_atom_Å": 0.27, "wavenumbers_cm-1": "457i 151 281 327 480 515 565 645 832 1328 2900 3043", "structure_Å": "C1 0.00 0.00 1.74; H2 -0.74 0.16 2.53; H3 1.01 0.22 2.13; N4 -0.98 1.48 0.58; Al(s) -0.32 -1.02 0.08; Al(s) 0.94 1.48 0.00; Ni(s) -0.83 1.11 -1.61; Al(s) -2.68 0.78 -0.03; Al(s) -1.23 3.26 -0.01"}}, "run_times": ["a search for a fragment's poses with the learned potential PET-MAD (88 atoms): 122 s on 16 vCPUs (AMD EPYC).", "a search for a step's saddles with the learned potential PET-MAD (88 atoms): 1,388 s on 16 vCPUs (Intel Xeon).", "rev-vdW-DF2 search for a saddle and its ends in our DFT code, with the learned potential PET-MAD choosing the steps, 2 runs (88 atoms): 376 to 379 s each on 16 vCPUs (AMD EPYC).", "rev-vdW-DF2 relaxation of a slab in our DFT code (84 atoms): 53 s on 16 vCPUs (Intel Xeon).", "rev-vdW-DF2 single point on a slab in our DFT code, with a search for lower electronic states, 3 runs (84 to 88 atoms): 25 to 516 s each on 16 vCPUs (AMD EPYC, Intel Xeon).", "r²SCAN+rVV10 single point on a slab in our DFT code, with a search for lower electronic states, 2 runs (84 to 88 atoms): 210 to 214 s each on 16 vCPUs (AMD EPYC, Intel Xeon).", "optB88-vdW single point on a slab in our DFT code, with a search for lower electronic states, 2 runs (84 to 88 atoms): 37 to 42 s each on 16 vCPUs (AMD EPYC).", "RPBE single point on a slab in our DFT code, with a search for lower electronic states, 2 runs (84 to 88 atoms): 58 to 66 s each on 16 vCPUs (AMD EPYC, Intel Xeon).", "searches for saddles and their ends with a learned potential, and not DFT (88 atoms): 18 s on one shared H100.", "rev-vdW-DF2 force constants of an adsorbate by finite differences in our DFT code (88 atoms): 933 s on 16 vCPUs (Intel Xeon)."]}